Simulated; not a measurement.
{"formula": "Cs2SiP2", "space_group": "Ibam", "property": "effective masses", "method": {"name": "r²SCAN+rVV10 without spin–orbit coupling or phonons, as the bare bands' conductivity masses, averaged over each edge's carriers at 300 K", "program": "The DFT code and BoltzTraP2 26.3.1", "known_error": "In our tests against HSE06 with spin–orbit coupling, r²SCAN's mean masses were 8% off for the electrons of 12 semiconductors and 13% off for the holes of nine, which were mostly too light."}, "notes": ["A carrier's mass is the harmonic mean over directions.", "The distance to the next band is the least at one k-point, among the states within 0.1 eV of the edge.", "Coordinates of k are in the reciprocal axes of the conventional cell.", "The remaining notes are on the crystal's structure and ground state.", "The gap in r²SCAN+rVV10 is typically 20 to 30% too narrow, by our tests."], "structure": {"cell": {"a": 7.413, "b": 14.144, "c": 6.171}, "sites": [["Cs", "8j", 0.1624, 0.351, 0], ["Si", "4a", 0, 0, 0.25], ["P", "8j", 0.153, 0.0874, 0]], "relaxed_in": "r²SCAN+rVV10", "starting_structure": "a measured one from the Crystallography Open Database"}, "values": {"electron_mass_mₑ": 0.73, "electron_masses_by_direction_mₑ": {"along c": 0.71, "along b": 0.73, "along a": 0.77}, "electron_density_of_states_mass_mₑ": 2.2, "effective_density_of_conduction_states_at_300_K_per_cm3": 8.3e+19, "conduction_bottom_at": "near k = (0.33, 0, 0.38)", "distance_to_the_next_conduction_band_eV": 0.01, "hole_mass_mₑ": 0.87, "hole_masses_by_direction_mₑ": {"along c": 0.45, "along b": 1.4, "along a": 1.9}, "hole_density_of_states_mass_mₑ": 1.0, "effective_density_of_valence_states_at_300_K_per_cm3": 2.5e+19, "valence_top_at": "zone-boundary point k = (0, 1, 0)", "distance_to_the_next_valence_band_eV": 0.76}, "ground_state": {"method": "r²SCAN+rVV10", "program": "dft", "energy_above_hull_meV_per_atom": 0, "magnetic_order": "none"}, "run_times": {"this_property": ["r²SCAN+rVV10 single point with band energies, 2 runs (10 atoms, 32 k-points): 6 s (bands at 1 k-point) and 12 s (bands at 34 k-points) on 4 vCPUs (AMD EPYC).", "r²SCAN+rVV10 single point with band energies, 5 runs (10 atoms, 32 k-points): from 11 s (bands at 320 k-points) to 17 s (bands at 243 k-points) on 16 vCPUs (AMD EPYC), summing to 67 s.", "BoltzTraP2, band interpolation and Boltzmann transport (10 atoms, 5 bands, 711 irreducible k-points): 13 s on 4 vCPUs (Intel Xeon).", "Together these used 20 vCPU-minutes."]}}